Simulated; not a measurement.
{"formula": "BaPt(AsO4)2", "space_group": "P-3", "property": "band gap under pressure", "method": {"name": "r²SCAN, from cells of slightly less and more volume with the shape and atoms relaxed, at 0 K", "program": "dft", "known_error": "In our tests of r²SCAN on nine mostly stiff crystals without moments, the gap's dE/d ln V was on average 1.0 eV from the measured one and its dE/dP 7 meV per GPa, though a soft crystal's error per GPa can be many times that."}, "notes": ["The slopes leave out spin–orbit coupling, which can change them.", "The remaining notes are on the crystal's structure and ground state.", "In our tests on compounds of Rh, Ir, Pd, Pt or Au with oxygen or a halogen, the gap in r²SCAN was typically 30 to 50% narrower than HSE06's, which may itself be too wide."], "values": {"gap_slope_with_pressure_meV_per_GPa": 25.3, "gap_slope_with_log_volume_eV": -1.42, "least_direct_gap_slope_with_log_volume_eV": -1.35, "hydrostatic_bulk_modulus_GPa": 56.1}, "structure": {"cell": {"a": 4.941, "c": 7.956}, "sites": [["Ba", "1a", 0, 0, 0], ["Pt", "1b", 0, 0, 0.5], ["As", "2d", "1/3", "2/3", 0.2858], ["O", "2d", "1/3", "2/3", 0.0766], ["O", "6g", 0.0133, 0.3212, 0.3432]], "relaxed_in": "r²SCAN", "starting_structure": "a calculated one from the Alexandria database"}, "ground_state": {"method": "r²SCAN", "program": "dft", "energy_above_hull_meV_per_atom": 26, "band_gap_eV": 2.87, "band_gap_with_spin_orbit_eV": 2.84, "magnetic_order": "none"}, "notes_on_the_results": {"notes": ["With 2% less and more volume (steps of 0.02 in ln V), and the shape and atoms relaxed, the pressure changes by +1.17 and −1.07 GPa, which is a bulk modulus of 56.1 GPa. Each 1% of volume changes a by 0.25% and c by 0.51%.", "The r²SCAN gap changes by +28 meV when squeezed and by −29 meV when stretched, so dE/d ln V is −1.42 eV and dE/dP is 25.3 meV per GPa.", "The least direct gap changes by +26 meV when squeezed and by −28 meV when stretched, so its dE/d ln V is −1.35 eV and its dE/dP is 24.0 meV per GPa."]}, "run_times": {"this_property": ["r²SCAN relaxation in a fixed cell, 5 runs (12 atoms, 288 k-points): from 6 s (2 steps) to 19 s (5 steps) on 16 vCPUs, summing to 61 s.", "r²SCAN single point with band energies, 3 runs (12 atoms, 75 k-points, bands at 52 k-points): 18 to 19 s each on 4 vCPUs (Intel Xeon), summing to 55 s.", "Together these used 20 vCPU-minutes."]}}